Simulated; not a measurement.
{"formula": "Rb4SeS", "space_group": "P4/mmm", "property": "band gap under pressure", "method": {"name": "r²SCAN+rVV10, from cells of slightly less and more volume with the shape and atoms relaxed, at 0 K", "program": "dft", "known_error": "In our tests of r²SCAN on nine mostly stiff crystals without moments, the gap's dE/d ln V was on average 1.0 eV from the measured one and its dE/dP 7 meV per GPa, though a soft crystal's error per GPa can be many times that."}, "notes": ["The remaining notes are on the crystal's structure and ground state.", "The gap in r²SCAN+rVV10 is typically 20 to 30% too narrow, by our tests."], "values": {"gap_slope_with_pressure_meV_per_GPa": 110, "gap_slope_with_log_volume_eV": -1.93, "least_direct_gap_slope_with_log_volume_eV": -1.81, "hydrostatic_bulk_modulus_GPa": 17.5}, "structure": {"cell": {"a": 5.541, "c": 7.855}, "sites": [["Rb", "4i", 0, 0.5, 0.2573], ["Se", "1a", 0, 0, 0], ["S", "1d", 0.5, 0.5, 0.5]], "relaxed_in": "r²SCAN+rVV10", "starting_structure": "a calculated one from the Open Quantum Materials Database"}, "ground_state": {"method": "r²SCAN+rVV10", "program": "dft", "energy_above_hull_meV_per_atom": 4, "band_gap_eV": 2.18, "magnetic_order": "none"}, "notes_on_the_results": {"notes": ["With 2% less and more volume (steps of 0.02 in ln V), and the shape and atoms relaxed, the pressure changes by +0.37 and −0.33 GPa, which is a bulk modulus of 17.5 GPa. Each 1% of volume changes a by 0.34% and c by 0.32%.", "The r²SCAN+rVV10 gap changes by +39 meV when squeezed and by −39 meV when stretched, so dE/d ln V is −1.93 eV and dE/dP is 110.5 meV per GPa.", "The least direct gap changes by +36 meV when squeezed and by −36 meV when stretched, so its dE/d ln V is −1.81 eV and its dE/dP is 103.4 meV per GPa."]}, "run_times": {"this_property": ["r²SCAN+rVV10 relaxation in a fixed cell, 5 runs (6 atoms, 150 k-points): from 14 s (1 step) to 26 s (3 steps) on 4 vCPUs (Intel Xeon), summing to 92 s.", "r²SCAN+rVV10 single point with band energies, 3 runs (6 atoms, 36 k-points, bands at 27 k-points): 19 to 20 s each on 4 vCPUs (Intel Xeon), summing to 59 s.", "Together these used 10 vCPU-minutes."]}}